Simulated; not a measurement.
{"fragment": "AlClI", "formula": "AlClI", "face": "Al₃Sc(111)", "about": "Part of a network of reactions for the thermal atomic layer deposition of Al3Sc on itself. The slab was cut from the crystal at rev-vdW-DF2's lattice (a = 4.094 Å), and is 7.3 Å thick, with its lowest 50% of atoms held and Al and Sc outermost. In rev-vdW-DF2 it had the lowest surface energy of 9 endings of 5 low-index faces that aren't polar, each in its smallest cell, at chemical potentials midway between those of the film's equilibria with its two neighbouring solids. In rev-vdW-DF2's tests of this slab with Cl, CO and an adatom, a finer k-mesh than the energies' moved an energy of adsorption by up to 0.03 eV (2.3%), a wider cell (where the site was the same) by 0.04 eV (2.8%), and more held layers by 0.11 eV (7.6%), where the percentages are of those energies' mean size.", "method": "Plane-wave PAW DFT. rev-vdW-DF2 made the structures and vibrations, from starts that learned potentials proposed, and r²SCAN+rVV10, optB88-vdW and RPBE are single points on those structures. optB88-vdW is close kin to rev-vdW-DF2, so their agreement shows little, and RPBE has no dispersion, so it binds large fragments too weakly. A star marks what is adsorbed. Each fragment is alone in its cell on a clean face, where a film that grows is crowded and rough. Energies are electronic, with no zero-point energy unless they say so. The slab is Al48Sc16, with its lowest 32 atoms held, in a cell of 1.16 nm² by 25 Å, with a dipole correction. Its k-mesh is 2×2 shifted for structures and 3×3 shifted for energies, which are extrapolated from a Gaussian smearing of 0.2 eV. Each energy had a search for lower electronic states. rev-vdW-DF2's also tested for a magnet, and the other methods have spin only where it found one. Free molecules and solids were relaxed in rev-vdW-DF2 too, in cells and meshes of their own, and each method has one cutoff for them and the slab. Atoms count as bonded within 1.22 times the sum of their covalent radii plus 0.1 Å, and hollows of different stacking aren't told apart. Wavenumbers are with the slab held still, so by the reduced mass the stretch of a bond to one of its atoms is too low, by up to about half where that atom is much the lighter.", "search": "The learned potential PET-MAD relaxed 112 starts, which were made by docking it at random sites. It then tried 64 changes to the lowest. Another learned potential relaxed 144 more starts. DFT relaxed 5 of the proposed structures.", "known_errors": ["Against 9 binding energies of H, O and small molecules on Ru, Rh and Ir, derived from measurements, the mean absolute error was 0.33 eV (29% of the mean size) in rev-vdW-DF2, 0.49 (43%) in r²SCAN+rVV10, 0.33 (29%) in optB88-vdW and 0.29 (25%) in RPBE. In rev-vdW-DF2, all of them were too strong. RPBE's error is mostly that of NH₃ and two alkanes, which it binds too weakly or not at all. In rev-vdW-DF2, 7 differences between them of over 0.2 eV (0.61 on average) were 25% off, and 100% had the right sign. So rev-vdW-DF2 missed our pass mark (0.2 eV and 25%, with differences under 50% off and 85% right in sign). Trends between faces are barely tested. No measured case had a halogen, a precursor or a large ligand, or was on Mo or a compound.", "In all 26 whole reactions that were checked against tabulated enthalpies (of metal halides, carbonyls and RuO₄), all four methods put the way from the gaseous precursor to the film too far uphill, by a mean 1.6 to 1.9 eV a molecule (47% to 57% of the mean size). Their spread doesn't show this error, and how it's shared among the steps is unknown.", "A random 75 early fragments were searched again, about three times as hard and from another seed. In rev-vdW-DF2 that found a state over 0.1 eV lower (3% of a mean formation energy) in 6 of them, by at most 0.8 eV. The larger ones among them had had about 50 to 65 starts on PET-MAD, where later ones have 112."], "first_starts_that_became_something_else_on_PET-MAD": {"AlCl* + I*": 7, "AlI* + Cl*": 6, "Al* + Cl* + I*": 4}, "formation_energy_eV": {"reaction": "Al(solid) + HCl(g) + HI(g) → AlClI* + H2(g)", "rev-vdW-DF2": -3.32, "r²SCAN+rVV10": -3.44, "optB88-vdW": -3.53, "RPBE": -2.68, "range": "0.85 eV, 26% of their mean size (0.21 eV without RPBE)", "signs": "agree"}, "in_rev-vdW-DF2": {"bonded": "Al to 2 Al and 1 Sc; I to 1 Sc", "bonds_to_the_slab_Å": {"Al1–Al(s)": [2.66, 2.66], "Al1–Sc(s)": [2.98], "I3–Sc(s)": [3.01]}, "own_bonds_Å": {"Al1–Cl2": 2.13, "Al1–I3": 2.67}, "bader_charge_e": -0.57, "bader_charges_e": {"Al1": 0.93, "Cl2": -0.81, "I3": -0.68}, "work_function_eV": {"clean": 4.43, "with_it": 4.87}, "d_band_centre_of_the_bonded_atoms_when_clean_eV": 1.95, "largest_move_of_a_slab_atom_Å": 0.18, "wavenumbers_cm-1": "21 33 40 64 81 144 147 243 503", "poses_and_their_eV_above_it_on_the_structures_mesh": [["Al to 2 Al and 1 Sc; I to 1 Sc", 0.0], ["Al to 2 Al and 1 Sc; I to 1 Sc", 0.02], ["Al to 2 Al and 1 Sc; Cl to 1 Sc", 0.07], ["Al to 2 Al and 1 Sc; Cl to 1 Sc; I to 1 Sc", 0.08]], "structure_Å": "Al1 0.00 0.00 2.01; Cl2 -1.19 0.68 3.64; I3 2.15 -1.24 2.98; Sc(s) 1.89 -1.09 -0.01; Al(s) -1.04 -1.21 -0.11; Al(s) 0.53 1.51 -0.11"}, "run_times": ["a search for a fragment's poses with the learned potential PET-MAD (67 atoms): 315 s on 16 vCPUs (AMD EPYC).", "relaxations with a learned potential, and not DFT (67 atoms): 17 s on one shared H100.", "rev-vdW-DF2 relaxation of a slab, 6 runs (64 to 67 atoms): 17 to 82 s each on 16 vCPUs (AMD EPYC).", "rev-vdW-DF2 single point on a slab, with a search for lower electronic states, 3 runs (64 to 67 atoms): 14 to 187 s each on 16 vCPUs (AMD EPYC).", "r²SCAN+rVV10 single point on a slab, with a search for lower electronic states, 2 runs (64 to 67 atoms): 59 to 110 s each on 16 vCPUs (AMD EPYC).", "optB88-vdW single point on a slab, with a search for lower electronic states, 2 runs (64 to 67 atoms): 23 to 38 s each on 16 vCPUs (AMD EPYC).", "RPBE single point on a slab, with a search for lower electronic states, 2 runs (64 to 67 atoms): 12 to 25 s each on 16 vCPUs (AMD EPYC, Intel Xeon).", "rev-vdW-DF2 force constants of an adsorbate by finite differences in the DFT code (67 atoms): 215 s on 16 vCPUs (AMD EPYC)."]}